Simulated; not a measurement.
{"formula": "TiF3", "space_group": "Pm-3m", "property": "relaxed structure and ground state", "method": {"name": "BEEF-vdW", "program": "VASP 6.6.1", "in_general": "The crystal is relaxed with density functional theory in VASP, a plane-wave PAW code, using BEEF-vdW, a nonlocal van der Waals functional that was trained on molecules, solids and surfaces, with spin. DFT starts from a learned potential's guess (PET-MAD or PET-OMat) where that lies near the starting structure, and from the starting structure too where the guess goes far. A few collinear magnetic orders are tried wherever a moment survives, and the relaxation keeps the starting symmetry unless such an order lowers it. All this is at 0 K, for perfectly ordered crystals, without zero-point energy, spin–orbit coupling or a Hubbard U. VASP gives the energies, forces and stresses, and our own optimiser moves the atoms and the cell, with the stress corrected for the finite cutoff.", "caveats": ["The ground state's runs didn't search the filling of the open d or f shell, so a state of lower energy, perhaps with a gap, may have been missed."]}, "values": {"volume_Å3_per_atom": 15.61, "density_g_per_cm3": 2.79, "formation_energy_eV_per_atom": -3.453, "band_gap_eV": 0.0, "magnetic_order": "ferromagnetic", "net_spin_moment_μB_per_formula_unit": 1.0, "largest_atomic_spin_moment_μB": 0.74}, "structure": {"cell": {"a": 3.967}, "sites": [["Ti", "1a", 0, 0, 0], ["F", "3d", 0.5, 0, 0]], "relaxed_in": "BEEF-vdW", "starting_structure": "a measured one from the Crystallography Open Database", "before_relaxation": {"space_group": "R-3c", "cell": {"a": 5.434, "c": 13.642}, "sites": [["Ti", "6b", 0, 0, 0], ["F", "18e", 0.4397, 0, 0.25]]}}, "measured": ["The calculation began from the structure of COD 1540115 (Hoppe and Becker, Zeitschrift für anorganische und allgemeine Chemie 568, 126, 1989)."], "notes_on_the_results": {"notes": ["Relaxed TiF₃: space group Pm-3m, 4 atoms in the primitive cell, 15.61 Å³ per atom, 2.79 g/cm³", "The crystal began in space group R-3c with 8 atoms in the primitive cell, and ended within 0.03 Å of this higher symmetry.", "Neighbours: Ti has 6 F at 1.98 Å [TiF₆ octahedron]. F has 2 Ti at 1.98 Å (180° apart). The shortest Ti–Ti distance is 3.97 Å.", "DFT ends in this structure both from the starting structure and from a learned potential's guess.", "Formation energy: −3.453 eV per atom, from hcp Ti (space group P6_3/mmc) and F₂ molecules.", "Magnetism: ferromagnetic, with a net moment of 1.00 μB per formula unit (μ₀M = 0.187 T). The pairs that F bridges at over 140° are Ti–F–Ti at 3.97 Å (179°). The moments within atomic spheres, whose radii are about 0.4 of each atom's shortest bond and so grow with it, are Ti 0.74 μB.", "This is the lowest state found from 12 collinear starts. On the structure relaxed from parallel spins, rougher runs with fewer k-points give the states these energies in meV per Ti, by the share of Ti–Ti pairs that are opposed: parallel, 0; 1/6 at 3.97 Å, +29; 1/3 at 3.97 Å, +43; half at 3.97 Å, +51; all at 3.97 Å (0.4 μB on Ti), +144. With each relaxed and with the full k-points, the best other state of short period lies 36 meV per Ti higher. An order that turns over less often, as with two layers up and two down, or unevenly, as with one spin in four, lies closer to parallel spins, at +23 meV per Ti with the full k-points, but isn't counted as the best other state. The list leaves out further states, from +85 up.", "The Ti ions lie on a symmetry axis with their d level partly filled. Uniform strains that split it led to no clearly lower state, but no run started from a Jahn–Teller distortion that alternates from ion to ion. So BEEF-vdW could have missed a gap that needs such a distortion, or an order of the orbitals or charges.", "Band gap (BEEF-vdW): none, so it is a metal. The density of states at the Fermi level, averaged over about 0.1 eV, is 0.60 per eV per atom. Its spin polarisation is 100%, in favour of the majority spin. It is a half-metal: the minority spin has a gap of 5.85 eV, with the Fermi level 5.17 eV above the gap's lower edge."]}, "run_times": {"this_calculation": ["VASP, BEEF-vdW single point, 12 runs: from 29 s (8 atoms, 5×5×5 k-mesh, light settings) to 19 min (8 atoms, 4×4×4 k-mesh, spin-polarised, light settings) on 16 vCPUs, summing to 32 min.", "VASP, BEEF-vdW single point, 5 runs (spin-polarised, light settings): from 67 s (16 atoms, 64 k-points) to 5.8 min (32 atoms, 32 k-points) on 32 vCPUs (AMD EPYC), summing to 15 min.", "The learned potential PET-OMat, finite-difference Hessian to precondition DFT's relaxation, 7 runs: from 8 s (8 atoms) to 17 s (32 atoms) on 4 vCPUs, summing to 82 s.", "VASP, BEEF-vdW relaxation, 4 runs (8 atoms, spin-polarised): from 3.8 min (7×7×7 k-mesh, 3 steps) to 11 min (4×4×4 k-mesh, 6 steps) on 16 vCPUs (AMD EPYC), summing to 35 min.", "VASP, BEEF-vdW relaxation, 4 runs (spin-polarised): from 28 min (16 atoms, 200 k-points, 6 steps) to 1.8 h (32 atoms, 50 k-points, 10 steps) on 32 vCPUs, summing to 3.9 h.", "VASP, BEEF-vdW single point with band energies (4 atoms, 2,048 k-points, bands at 219 k-points, spin-polarised): 1.7 min on 16 vCPUs (AMD EPYC).", "Together these used 151 vCPU-hours."]}}